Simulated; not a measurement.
{"formula": "FeNi2Pt6", "space_group": "Fmmm", "property": "relaxed structure and formation energy", "method": {"name": "r²SCAN", "program": "our DFT code", "known_error": "On magnetic metals in our tests, it missed measured formation enthalpies by 0.08 eV per atom and volumes by 2% on average. Its competing phases and elements may have used any of our builds. Put on one zero, their energies agreed within 0.13 meV per atom in nine of ten, but about one magnetic run in fifty ended in another state."}, "notes": ["A learned potential took the relaxation's first steps, and DFT finished it. No distortion of lower symmetry was looked for, except any that an order of spins or orbitals brings, so the crystal may be unstable against one.", "The values with spin–orbit coupling rest on a further run, with no atom moved and the spins started along c. All the others leave it out. In our tests on six compounds, our DFT code and VASP differed by 0.01 eV per atom on average in the coupling's effect on the formation energy.", "The hull is built from a list of measured and predicted phases of these elements, in the same method. Most of those were relaxed by a learned potential and then loosely by DFT, which in a few left the potential's cell as it was.", "In our tests the cohesive energies of 22 transition metals missed by 0.4 eV per atom on average, and a compound carries its elements' errors in proportion.", "The states at the Fermi level are averaged over about 0.1 eV.", "A label such as Pt1 counts that element's sites, in the structure's order.", "The formation energy is relative to ferromagnetic bcc Fe, ferromagnetic fcc Ni and fcc Pt.", "r²SCAN puts the magnetic metals Cr, Fe and Co too low in energy beside many of their compounds, so one that has been made can seem unstable, most of all where that element is among its competing phases. In our tests, the formation energies of CoSb, Co₂P, Zr₂Co, HfCo₂, FeGe, FeSi and Cr₃Si lay about 0.1 to 0.2 eV per atom above measured ones, but those of Pt's alloys with Cr or Fe (CrPt₃, FePt, FePt₃ and Fe₃Pt) lay about as far below.", "r²SCAN can give a metal moments that are too large, or that the real one lacks, and can choose the wrong order."], "structure": {"cell": {"a": 3.877, "b": 11.203, "c": 11.614}, "sites": [["Fe", "4a", 0, 0, 0], ["Ni", "8i", 0, 0, 0.3339], ["Pt", "8h", 0, 0.3435, 0], ["Pt", "16m", 0, 0.1567, 0.1668]], "relaxed_in": "r²SCAN", "before_relaxation": {"source": "a guess, made by putting other elements into another crystal's structure, and relaxing or resizing it with learned potentials", "space_group": "Fmmm", "cell": {"a": 3.871, "b": 11.299, "c": 11.613}, "sites": [["Fe", "4a", 0, 0, 0], ["Ni", "8i", 0, 0, 0.3331], ["Pt", "8h", 0, 0.3433, 0], ["Pt", "16m", 0, 0.1572, 0.1669]]}}, "values": {"formation_energy_eV_per_atom": -0.224, "energy_above_hull_meV_per_atom": 0, "cohesive_energy_eV_per_atom": 5.56, "band_gap_eV": 0.0, "states_at_fermi_level_per_eV_per_atom": 0.54, "unenhanced_sommerfeld_coefficient_mJ_per_K2_per_mol_of_atoms": 1.28, "density_g_per_cm3": 17.69, "volume_Å3_per_atom": 14.01, "magnetic_order": "ferromagnetic", "kind_of_order_is_decided_in_this_method": true, "net_moment_μB_per_formula_unit": 7.24, "formation_energy_with_spin_orbit_eV_per_atom": -0.205, "band_gap_with_spin_orbit_eV": 0.0, "states_at_fermi_level_with_spin_orbit_per_eV_per_atom": 0.61, "dimensions_of_bonding": 3, "is_polar": false, "nearest_neighbours_Å": {"Fe–Pt": 2.61, "Ni–Pt": 2.61}, "neighbours": {"Fe": "8 Pt at 2.61 Å and 4 Ni at 2.74 Å [cuboctahedron]", "Ni": "8 Pt (2 at 2.61 and 6 at 2.62 Å), 2 Fe at 2.74 Å and 2 Ni at 2.75 Å [cuboctahedron]", "Pt1": "2 Ni at 2.61 Å, 2 Fe at 2.61 Å and 8 Pt (4 at 2.74 and 4 at 2.85 Å) [cuboctahedron]", "Pt2": "1 Fe at 2.61 Å, 3 Ni at 2.62 Å and 8 Pt (4 at 2.74 and 4 at 2.85 Å) [cuboctahedron]"}, "shortest_distances_of_other_pairs_Å": {"Fe–Fe": 3.88}, "lowest_mixture_of_other_formulas": [{"formula": "FeNi5Pt12", "space_group": "Cmmm", "share_of_atoms": 0.5, "formation_energy_eV_per_atom": -0.174, "structure_is_by_analogy": true}, {"formula": "FeNiPt4", "space_group": "Cmmm", "share_of_atoms": 0.5, "formation_energy_eV_per_atom": -0.264, "structure_is_by_analogy": true}], "energy_above_that_mixture_meV_per_atom": -5}, "notes_on_the_results": {"notes": ["Learned potentials relaxed some other structures of this formula and put them higher, and DFT didn't calculate them, so one may still be lower. The nearest is in space group P4_2/mnm, and is estimated to lie about 15 meV per atom higher.", "The relaxed crystal is itself among the listed phases, one built by analogy with a form of FeNi₂Pd₆."]}, "run_times": {"relaxation_and_ground_state": ["The learned potential PET-OMat, first guess at the structure, which DFT may not use (9 atoms): 7 s on 4 vCPUs (AMD EPYC).", "Our DFT code, r²SCAN single point, 6 runs (9 atoms): from 12 s (81 k-points, spin-polarised) to 32 s (384 k-points, spin-polarised, light settings) on 4 vCPUs (AMD EPYC), summing to 2.2 min.", "Our DFT code, r²SCAN single point, 7 runs (spin-polarised): from 12 s to 44 s (both of those: 18 atoms, 180 k-points, light settings) on 16 vCPUs (AMD EPYC), summing to 2.6 min.", "Our DFT code, r²SCAN relaxation, 4 runs (spin-polarised): from 17 s (9 atoms, 375 k-points, 5 steps) to 38 s (18 atoms, 324 k-points, 4 steps) on 16 vCPUs (AMD EPYC), summing to 1.7 min.", "Our DFT code, r²SCAN single point with band energies (9 atoms, 648 k-points, bands at 259 k-points, spin-polarised): 27 s on 16 vCPUs (AMD EPYC).", "Our DFT code, r²SCAN single point with density of states (9 atoms, 192 k-points, 1,536-point k-mesh for the density of states, spin-polarised): 14 s on 16 vCPUs (AMD EPYC).", "Our DFT code, r²SCAN+SOC single point with density of states (9 atoms, 192 k-points, 1,536-point k-mesh for the density of states): 56 s on 16 vCPUs (AMD EPYC).", "Together these used 1.7 vCPU-hours."]}}